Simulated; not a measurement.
{"formula": "Ag2Au5Zn3", "space_group": "C2/c", "property": "Bader charges", "method": {"name": "r²SCAN, with Bader's analysis of the density", "program": "our DFT code", "known_error": "In our tests on over 100 crystals, our DFT code's and VASP's mean charges of an element differed by 0.01 e in the median, and by about 0.3 e at most, in perchlorates, where our DFT code's match a calculation with all the electrons."}, "notes": ["Sites are numbered by element in the order of the structure's list, and are given only where an element's atoms differ by 0.05 e or more.", "A Bader charge is not an oxidation state: in a salt it's usually smaller, and in an alloy it also counts how the atoms share the space.", "Our own script averages the atoms' charges, and gives any maximum of the density on a bond between two like atoms of a non-metal or metalloid to those atoms.", "Electrons between the atoms, as in an electride, count as an atom's unless the density has a maximum there.", "The values leave out spin–orbit coupling."], "structure": {"cell": {"a": 9.657, "b": 12.669, "c": 5.459, "beta": 94.8}, "sites": [["Ag", "8f", 0.1252, 0.2373, 0.1205], ["Au", "4e", 0, 0.0344, 0.25], ["Au", "8f", 0.1175, 0.3397, 0.6027], ["Au", "8f", 0.2326, 0.4545, 0.0117], ["Zn", "4e", 0, 0.4636, 0.25], ["Zn", "8f", 0.1378, 0.1399, 0.6099]], "relaxed_in": "r²SCAN", "starting_structure": "a calculated one from the Alexandria database"}, "values": {"mean_charges_e": {"Ag": 0.15, "Au": -0.41, "Zn": 0.58}, "charges_of_unlike_sites_e": {"Au1": -0.4, "Au2": -0.46, "Au3": -0.36}, "mean_basin_volumes_Å3": {"Ag": 16.7, "Au": 19.4, "Zn": 11.9}}, "ground_state": {"method": "r²SCAN", "program": "our DFT code", "energy_above_hull_meV_per_atom": 26, "magnetic_order": "none"}, "run_times": {"this_property": ["Our DFT code, r²SCAN single point with Bader charges (20 atoms, 288 k-points): 48 s on 16 vCPUs (Intel Xeon)."]}}